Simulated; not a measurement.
{"material": "amorphous SiO₂/largely crystalline HfO₂ with an oxide layer of 50% C and 50% Ca", "family": "dipole layers between amorphous silica and largely crystalline hafnia", "design": {"dopant": "C", "codopant": "Ca", "share": 50}, "added_cations_1e14_per_cm2": {"C": 3.63, "Ca": 3.63}, "method": "Learned potentials made this structure. NEP89 quenched the two films, and PET-MAD relaxed them, and then, with every mass set to 25 u, melted the middle of the stack at 5000 K, held it at 3200 K for 4.5 ps, cooled it to 1400 K in 9 ps and then to 100 K, and relaxed it. r²SCAN at 500 eV (PAW, Γ point, dipole correction) then relaxed it for up to 12 steps, towards 0.12 eV/Å. Atoms tagged 0 stayed where the potentials put them, and those tagged 2 moved as one body. The undoped stacks' and crystalline oxides' values were calculated beforehand in the DFT code, with the same PAW files. A threshold shift is the vacuum step of a blank, which is the same stack with a layer of HfO₂, less this stack's. In trials with C alone, no chain of bonds joined the silica to the hafnia in 12 of 16 cells. The shift of such a cell is that of two separate faces with the oxide between them, and not of a bonded gate stack. About half of the carbon was free CO₂.", "check_against_measurements": "This method missed its check: for six elements, differences between mean shifts were 0.32 V off, where 0.25 was allowed and predicting no change gives 0.44. That supports a large change's direction, and not its size. The other quantities are unchecked. No measured shift was compared for C. No measured shift was compared for Ca.", "limits": "There is no silicon channel, gate metal or fixed charge, and the layer was put at the interface by hand. The potentials have no explicit long-range electrostatics. PET-MAD's energies favour large dipoles more than r²SCAN's do, so it probably exaggerates differences between layers. The slab's free faces can set its gap. The melt's height is fixed by an assumed volume for each oxide, which the added thickness mostly repeats.", "note": "This is one small glass. Its step scatters from glass to glass by 0.6 to 1.2 V, depending on the layer, so only the mean of many is a prediction. A state's shares are as the DFT code divides it among the atoms, and another division would give other shares.", "zero_of_the_shifts": "The blank only adds HfO₂ to HfO₂, which should shift nothing, yet its vacuum step lies 0.26 ± 0.05 V from that of the stack with no layer, for an unknown cause. So the zero of these shifts is unsure by about that much, and those from the blank were mostly more negative than the measured ones.", "threshold_shift_of_all_cells_V": {"mean": -0.777, "standard_error": 0.092, "cells": 124, "mean_from_the_stack_with_no_layer": -0.517}, "r2SCAN": {"vacuum_step_hafnia_less_silica_eV": 1.409, "slab_gap_eV": 2.729, "highest_filled_state_shares": {"O": 0.95, "Si": 0.0, "Hf": 0.05, "C": 0.0, "Ca": 0.0}, "lowest_empty_state_shares": {"O": 0.68, "Si": 0.29, "Hf": 0.0, "C": 0.0, "Ca": 0.03}, "threshold_shift_V": -3.264, "largest_force_left_eV_per_angstrom": 0.147, "dopants": {"C": {"effective_coordination_number": 2.37, "oxygen_bond_angstrom": 1.216, "share_of_its_oxygens_on_Si": 0.1, "share_of_its_oxygens_on_Hf": 0.3}, "Ca": {"effective_coordination_number": 5.11, "oxygen_bond_angstrom": 2.38, "share_of_its_oxygens_on_Si": 0.61, "share_of_its_oxygens_on_Hf": 0.3}}, "Si_O_Si_bridges": 48, "oxygens_on_one_Si": 3, "O_O_bonds": 0}, "structure_from_the_learned_potentials": {"cell_angstrom": [10.5, 10.5, 29.0], "elements": "O O O O O O O O O O Si O O Si O Si O Si Si Si O O Si O Si Si O O O O O O O O O Si Si Si Si O O O O Si Si Si Si O O O O O O Si O Si Si Si O Si Si O O O Si O O O O O O O Hf O O Hf O O O Hf Hf O Hf O Hf Hf Hf Hf O Hf O O Hf O O O Hf Hf Hf O O O O O O O O O O O O Hf Hf O Hf Hf O O O Hf O O Hf O O O O O Hf O O O O O O Hf O O Hf O O O O Hf C O C O O Ca Ca O O O C O O O C O Ca O O Ca", "tags": "00000010100110011001011100111000000101111111001101010010101110101011111111121122221111221121212211222221111222121122121111112121212212212211222211111111111111111111", "positions_angstrom": [[5.554, 1.892, 6.018], [6.562, 4.452, 5.51], [10.26, 9.547, 7.456], [0.335, 1.472, 8.574], [4.855, 10.169, 7.383], [3.696, 0.195, 5.042], [9.475, 4.113, 11.379], [0.95, 10.071, 5.129], [1.989, 10.005, 11.908], [6.982, 8.707, 7.484], [5.445, 3.518, 6.312], [3.054, 7.726, 12.738], [5.022, 1.296, 10.707], [2.313, 3.588, 5.946], [0.058, 5.784, 7.721], [3.436, 7.307, 9.381], [2.689, 5.372, 12.731], [0.138, 5.9, 6.107], [1.889, 1.726, 8.178], [3.232, 9.022, 11.812], [4.656, 7.613, 8.288], [2.001, 6.856, 8.8], [1.607, 6.848, 13.035], [7.962, 3.647, 9.266], [2.177, 0.62, 5.502], [10.296, 10.442, 8.784], [6.942, 3.844, 11.685], [2.726, 1.934, 12.207], [10.218, 0.442, 11.927], [8.821, 9.131, 5.425], [3.919, 3.954, 5.854], [5.776, 3.847, 7.902], [0.394, 7.495, 5.757], [2.238, 0.575, 7.11], [6.264, 9.827, 5.242], [5.713, 10.37, 11.101], [7.304, 8.705, 5.87], [3.707, 2.211, 10.884], [0.827, 5.746, 9.161], [9.152, 9.011, 11.333], [8.783, 10.472, 9.395], [6.574, 5.767, 9.92], [3.348, 8.672, 10.21], [3.918, 5.246, 11.687], [7.601, 5.665, 5.952], [6.919, 4.729, 8.706], [8.714, 0.141, 11.152], [4.696, 9.678, 12.14], [7.612, 5.646, 7.575], [3.85, 6.118, 10.348], [9.173, 5.46, 5.506], [7.161, 0.03, 11.74], [2.057, 3.175, 7.494], [10.387, 9.056, 5.913], [0.655, 9.574, 9.84], [5.102, 0.3, 5.898], [6.728, 5.448, 11.558], [5.566, 8.991, 8.248], [1.23, 4.403, 9.861], [0.428, 9.445, 11.544], [8.184, 3.286, 10.828], [7.103, 7.134, 5.415], [5.366, 5.749, 12.343], [1.957, 2.213, 5.08], [9.694, 5.726, 11.617], [1.336, 4.87, 5.596], [5.992, 9.44, 9.744], [8.123, 6.244, 11.906], [4.122, 3.746, 11.054], [10.093, 6.415, 10.157], [2.691, 1.825, 9.624], [8.638, 1.821, 10.978], [4.869, 3.055, 18.617], [3.136, 1.663, 18.194], [8.458, 7.008, 20.13], [1.378, 7.219, 22.426], [1.068, 8.718, 16.732], [8.424, 4.457, 19.959], [8.377, 5.853, 23.901], [10.128, 4.554, 23.53], [4.88, 1.97, 22.429], [4.88, 5.85, 23.898], [10.038, 5.513, 19.84], [8.41, 1.254, 20.168], [1.527, 2.913, 18.576], [8.275, 8.022, 18.301], [6.626, 9.802, 23.528], [6.63, 4.557, 23.528], [5.0, 8.163, 16.207], [3.198, 0.361, 19.818], [6.626, 8.33, 22.136], [1.307, 4.438, 19.942], [1.377, 1.968, 22.43], [0.417, 1.239, 18.027], [1.376, 8.659, 23.951], [8.376, 0.601, 23.905], [4.917, 8.246, 18.772], [10.253, 0.461, 19.752], [10.126, 9.804, 23.529], [3.129, 3.079, 22.144], [10.128, 3.08, 22.142], [8.375, 8.659, 23.948], [4.881, 3.41, 23.955], [0.615, 8.016, 12.348], [1.369, 6.96, 20.313], [1.487, 9.754, 20.083], [4.832, 6.991, 20.311], [4.874, 0.6, 23.9], [10.128, 8.33, 22.138], [3.128, 8.331, 22.138], [6.864, 2.082, 14.742], [8.377, 7.218, 22.423], [3.108, 5.568, 19.809], [8.709, 7.819, 16.336], [4.877, 7.218, 22.424], [3.129, 4.554, 23.531], [1.443, 1.788, 20.309], [1.378, 5.849, 23.899], [1.164, 3.343, 16.324], [6.651, 5.408, 19.714], [3.154, 7.011, 18.367], [3.599, 2.963, 14.026], [0.008, 7.176, 16.125], [6.313, 4.25, 18.145], [8.378, 3.411, 23.955], [9.785, 9.226, 18.92], [10.125, 5.801, 21.943], [4.812, 4.446, 20.165], [8.378, 1.967, 22.43], [4.83, 1.782, 20.317], [1.377, 3.408, 23.958], [3.12, 0.552, 21.944], [4.641, 6.053, 15.339], [3.128, 5.803, 21.944], [10.123, 0.552, 21.945], [1.468, 8.273, 18.72], [4.877, 8.658, 23.952], [6.625, 0.552, 21.944], [6.539, 0.552, 19.707], [4.882, 9.73, 20.131], [1.375, 0.599, 23.903], [6.629, 5.802, 21.941], [6.63, 3.081, 22.141], [3.126, 9.805, 23.529], [6.922, 0.958, 15.025], [1.506, 6.8, 14.674], [0.197, 4.147, 16.67], [10.435, 6.729, 18.113], [6.052, 1.507, 18.111], [2.561, 4.719, 15.021], [0.637, 2.534, 11.072], [3.214, 9.496, 18.221], [6.981, 10.33, 15.283], [3.144, 4.208, 18.158], [2.947, 1.976, 13.626], [2.425, 1.08, 14.294], [0.3, 5.718, 12.745], [6.848, 9.383, 18.586], [4.826, 7.108, 15.768], [10.314, 5.04, 15.856], [8.407, 7.976, 9.581], [10.265, 4.04, 17.87], [6.487, 6.912, 18.297], [2.018, 0.304, 16.552]]}, "structure_after_r2SCAN": {"cell_angstrom": [10.5, 10.5, 29.0], "elements": "O O O O O O O O O O Si O O Si O Si O Si Si Si O O Si O Si Si O O O O O O O O O Si Si Si Si O O O O Si Si Si Si O O O O O O Si O Si Si Si O Si Si O O O Si O O O O O O O Hf O O Hf O O O Hf Hf O Hf O Hf Hf Hf Hf O Hf O O Hf O O O Hf Hf Hf O O O O O O O O O O O O Hf Hf O Hf Hf O O O Hf O O Hf O O O O O Hf O O O O O O Hf O O Hf O O O O Hf C O C O O Ca Ca O O O C O O O C O Ca O O Ca", "tags": "00000010100110011001011100111000000101111111001101010010101110101011111111121122221111221121212211222221111222121122121111112121212212212211222211111111111111111111", "positions_angstrom": [[5.554, 1.892, 6.018], [6.562, 4.452, 5.51], [10.26, 9.547, 7.456], [0.335, 1.472, 8.574], [4.855, 10.169, 7.383], [3.696, 0.195, 5.042], [9.478, 4.141, 11.378], [0.95, 10.071, 5.129], [2.13, 10.019, 12.025], [6.982, 8.707, 7.484], [5.445, 3.518, 6.312], [3.25, 7.667, 12.792], [5.136, 1.26, 10.645], [2.313, 3.588, 5.946], [0.058, 5.784, 7.721], [3.418, 7.339, 9.362], [2.582, 5.336, 12.348], [0.138, 5.9, 6.107], [1.889, 1.726, 8.178], [3.344, 8.976, 11.881], [4.656, 7.613, 8.288], [1.937, 6.958, 8.841], [1.75, 6.751, 12.877], [7.943, 3.626, 9.286], [2.177, 0.62, 5.502], [10.296, 10.442, 8.784], [6.962, 3.847, 11.712], [2.882, 2.058, 12.108], [10.405, 0.508, 11.806], [8.821, 9.131, 5.425], [3.919, 3.954, 5.854], [5.776, 3.847, 7.902], [0.394, 7.495, 5.757], [2.238, 0.575, 7.11], [6.264, 9.827, 5.242], [5.806, 10.341, 11.104], [7.304, 8.705, 5.87], [3.828, 2.199, 10.762], [0.789, 5.81, 9.174], [9.365, 9.032, 11.443], [8.824, 10.432, 9.466], [6.591, 5.765, 9.913], [3.418, 8.659, 10.264], [3.927, 5.193, 11.482], [7.601, 5.665, 5.952], [6.919, 4.729, 8.706], [8.846, 0.153, 11.21], [4.804, 9.67, 12.157], [7.612, 5.646, 7.575], [3.91, 6.063, 10.148], [9.173, 5.46, 5.506], [7.275, -0.093, 11.718], [2.057, 3.175, 7.494], [10.387, 9.056, 5.913], [0.789, 9.648, 9.781], [5.102, 0.3, 5.898], [6.703, 5.433, 11.554], [5.566, 8.991, 8.248], [1.235, 4.466, 9.851], [0.628, 9.459, 11.457], [8.198, 3.282, 10.852], [7.103, 7.134, 5.415], [5.302, 5.723, 12.25], [1.957, 2.213, 5.08], [9.647, 5.758, 11.617], [1.336, 4.87, 5.596], [6.044, 9.399, 9.742], [8.07, 6.286, 11.887], [4.262, 3.735, 10.811], [9.993, 6.409, 10.122], [2.758, 1.787, 9.57], [8.623, 1.817, 11.074], [4.97, 3.173, 18.056], [3.213, 1.798, 17.645], [8.544, 7.116, 19.562], [1.476, 7.353, 21.863], [1.083, 8.789, 16.191], [8.461, 4.573, 19.459], [8.476, 5.988, 23.339], [10.226, 4.688, 22.968], [4.979, 2.104, 21.866], [4.979, 5.985, 23.335], [10.086, 5.593, 19.313], [8.505, 1.387, 19.608], [1.595, 3.045, 17.998], [8.338, 8.172, 17.773], [6.724, 9.937, 22.965], [6.729, 4.692, 22.966], [5.21, 8.507, 15.66], [3.279, 0.494, 19.278], [6.725, 8.465, 21.573], [1.426, 4.571, 19.346], [1.476, 2.103, 21.867], [0.487, 1.386, 17.459], [1.475, 8.793, 23.388], [8.474, 0.735, 23.342], [5.001, 8.398, 18.226], [10.337, 0.593, 19.201], [10.224, 9.939, 22.966], [3.227, 3.214, 21.581], [10.227, 3.215, 21.58], [8.473, 8.794, 23.385], [4.98, 3.545, 23.392], [0.993, 7.885, 11.881], [1.494, 7.082, 19.747], [1.567, 9.885, 19.519], [4.91, 7.118, 19.74], [4.973, 0.735, 23.338], [10.226, 8.464, 21.576], [3.226, 8.466, 21.576], [7.314, 2.674, 14.845], [8.476, 7.353, 21.86], [3.199, 5.712, 19.257], [8.733, 7.973, 15.806], [4.975, 7.353, 21.861], [3.228, 4.688, 22.968], [1.522, 1.926, 19.734], [1.477, 5.984, 23.336], [1.153, 3.721, 15.812], [6.715, 5.549, 19.154], [3.248, 7.108, 17.76], [3.829, 3.302, 13.768], [-0.007, 7.22, 15.649], [6.375, 4.41, 17.566], [8.477, 3.546, 23.392], [9.875, 9.351, 18.377], [10.224, 5.936, 21.38], [4.88, 4.563, 19.596], [8.476, 2.102, 21.867], [4.93, 1.911, 19.751], [1.476, 3.542, 23.395], [3.219, 0.687, 21.381], [5.136, 6.282, 15.003], [3.226, 5.938, 21.381], [10.222, 0.686, 21.382], [1.53, 8.39, 18.175], [4.976, 8.793, 23.389], [6.724, 0.687, 21.381], [6.635, 0.692, 19.165], [4.963, 9.868, 19.576], [1.473, 0.734, 23.34], [6.728, 5.937, 21.378], [6.729, 3.215, 21.578], [3.225, 9.94, 22.966], [7.406, 1.535, 15.058], [1.704, 6.673, 14.511], [0.068, 4.335, 16.209], [10.498, 6.82, 17.595], [6.168, 1.646, 17.552], [3.045, 4.972, 15.296], [0.752, 2.671, 11.183], [3.278, 9.606, 17.685], [7.522, 10.887, 15.193], [3.257, 4.347, 17.495], [3.174, 2.284, 13.499], [2.672, 1.442, 14.237], [0.18, 5.873, 12.787], [6.932, 9.526, 18.068], [5.192, 7.39, 15.334], [9.94, 5.144, 15.48], [8.277, 8.001, 9.832], [10.237, 4.114, 17.435], [6.555, 7.062, 17.727], [2.053, 0.337, 16.105]]}, "run_times": ["melt and quench of 2 cells with the learned potential PET-MAD, 64 runs (164 atoms): 2,156 to 4,932 s each on 4 vCPUs (AMD EPYC, Intel Xeon).", "r²SCAN relaxation, 125 runs (164 atoms): 141 to 1,114 s each on 16 vCPUs (AMD EPYC, Intel Xeon).", "HSE06 single point, 4 runs (164 atoms): 451 to 696 s each on 16 vCPUs (AMD EPYC)."]}